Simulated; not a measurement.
{"material": "HfZn₂ on α-Ga₂O₃(11-20)", "family": "contacts to zinc oxide and gallium oxide", "design": {"semiconductor": "alpha-Ga2O3", "face": "(11-20)", "contact": "HfZn2"}, "name": "HfZn₂ on α-Ga₂O₃(11-20)", "semiconductor": "alpha-Ga2O3", "semiconductor_face": "(11-20)", "contact": "HfZn2", "contact_structure": "relaxed from COD 7221109", "contact_space_group": "Fd-3m", "spin": "none, so any magnetic order is left out", "terminating_element": null, "segregated_element": null, "method": "Periodic cells of alternating semiconductor and contact, each with two interfaces and its own orientation of the contact, which takes the strain. The learned potential PET-MAD chose each cell's endings and arrangement. Our DFT code then relaxed all but the semiconductor's middle in r²SCAN (PAW, 480 eV). A barrier joins r²SCAN's Fermi level to the bulk's HSE06 band edges through the electrostatic potential in that middle, with spin–orbit coupling in the valence edge. It and the interface energy are means of the cell's two interfaces. The interface energy is against the bulk semiconductor and the strained contact, whose strain energy is the learned potential's, at the chemical potentials given, which are in the middle of any range that is left free, and against the pure element for any added atoms. That with no reservoir has each cell at the potentials that favour it least, of those that the two crystals allow. A relaxation has settled once its forces are under 0.12 eV/Å and the next step promises under 0.03 eV, or once they are under 0.35 eV/Å and two steps have gained under 0.03 eV.", "check_against_measurements": {"summary": "This method failed its comparison with measurements on such contacts. Against published electron barriers of 28 contacts on ZnO and β-Ga₂O₃, it was 0.57 eV off (root mean square), and 0.28 eV too low on average. The difference between two contacts was 0.75 eV off, which is worse than the 0.25 eV of predicting none, as it makes barriers vary with the metal far more than measured ones do. Compounds and interface energies are unchecked. That comparison came before the search was made to favour stoichiometric faces, and a rerun of most of its cases was still worse than predicting none. The calculated gaps of ZnO and β-Ga₂O₃ are only 2.50 and 4.19 eV, against a measured 3.35 (as quoted in Allen's thesis, University of Canterbury, 2008) and 4.88 (as quoted by Mock et al., Physical Review B 96, 245205, 2017), so hole barriers are probably too low. So these values are this method's, and aren't known to be a real contact's.", "properties": {}}, "notes": ["every interface is clean and at 0 K; the search lets the outer 3 to 4 Å of each crystal mix, which for a reactive metal can take up most or all of the contact, as that may be only 11 Å thick", "the search is short and can miss the lowest arrangement, and the barriers have no image lowering or band bending", "the k-mesh is shifted to leave out the zone's centre, so states at a band's very edge aren't sampled; a negative barrier means that the Fermi level lies in the band, and its size is rough", "VASP supplied the band edges' small steps from the k-mesh to the true extrema, and the spin–orbit shift", "in choosing the cells, any more or less O than a stoichiometric face has was priced at whichever end of the semiconductor's range of chemical potentials favours it least"], "caution": "Some of these results are doubtful; see the notes after them.", "electron_barrier_eV": 0.16, "hole_barrier_eV": 4.46, "hse06_band_gap_eV": 4.62, "interface_energy_J_per_m2": -3.91, "interface_energy_with_no_reservoir_J_per_m2": -0.77, "values_are": "means over the cells", "cells_without_a_result": 0, "barrier_standard_error_eV": 0.27, "barrier_standard_error_is": "from the 0.27 eV by which such a contact's cells usually scatter", "chemical_potentials_against_the_elements_eV": {"Ga": -2.59, "O": -1.72, "Hf": -0.38, "Zn": -0.19}, "cells": [{"contact_face": "(110)", "contact_strains_percent": [6.6, -3.2], "area_angstrom2": 38.7, "formula": "Ga32Hf14O56Zn21", "electron_barrier_eV": 0.16, "hole_barrier_eV": 4.46, "interface_energy_J_per_m2": -3.91, "rough_electron_barriers_at_the_semiconductors_upper_and_lower_faces_from_the_field_in_its_middle_eV": [0.05, 0.27], "k_mesh": [6, 4, 1], "largest_force_eV_per_angstrom": 0.084, "relaxation_settled": true, "thickest_mixed_layer_angstrom": 1.1, "contact_atoms": 35, "contact_atoms_over_3.6_angstrom_from_the_semiconductors": 20, "structure_from_the_learned_potential": {"lattice_angstrom": [[5.325, 0.0, 0.0], [0.659, 7.264, 0.0], [1.442, -1.995, 37.784]], "species": ["Zn", "Hf", "Zn", "Hf", "Zn", "Zn", "O", "Zn", "Hf", "Hf", "Hf", "O", "O", "O", "O", "O", "O", "Ga", "Ga", "Ga", "Ga", "O", "O", "O", "O", "O", "O", "Ga", "Ga", "Ga", "Ga", "O", "O", "O", "O", "O", "O", "Ga", "Ga", "Ga", "Ga", "O", "O", "O", "O", "O", "O", "Ga", "Ga", "Ga", "Ga", "O", "O", "O", "O", "O", "O", "Ga", "Ga", "Ga", "Ga", "O", "O", "O", "O", "O", "O", "Ga", "Ga", "Ga", "Ga", "O", "O", "O", "O", "O", "O", "Ga", "Ga", "Ga", "Ga", "O", "O", "O", "O", "O", "O", "Ga", "Ga", "Ga", "Ga", "O", "O", "O", "O", "O", "Hf", "Hf", "O", "O", "Hf", "Zn", "Zn", "Zn", "Zn", "Zn", "Hf", "Hf", "Zn", "Zn", "Zn", "Zn", "Zn", "Hf", "Hf", "Zn", "Zn", "Zn", "Zn", "Hf", "Hf", "Zn", "Zn"], "cartesian_positions_angstrom": [[1.475, 0.859, -14.568], [3.039, 3.514, -14.314], [4.174, 0.878, -14.468], [0.62, 5.496, -14.267], [0.378, 2.915, -13.453], [3.273, 6.183, -13.453], [2.745, 2.837, -12.201], [4.991, 6.349, -11.669], [1.772, 0.947, -11.63], [2.011, 4.739, -11.476], [4.49, 2.855, -11.142], [3.642, 4.384, -10.287], [2.323, 6.516, -10.461], [0.27, 1.447, -10.299], [2.92, 1.705, -9.885], [0.887, 3.94, -9.928], [5.159, 6.466, -9.486], [4.585, 4.747, -8.695], [1.39, 2.472, -8.763], [4.255, 0.94, -8.732], [1.668, 6.316, -8.698], [4.761, 2.88, -8.072], [0.89, 0.75, -7.933], [3.075, 5.446, -7.782], [0.488, 5.404, -7.27], [2.146, 2.922, -7.083], [3.53, 0.674, -7.02], [4.044, 2.575, -6.279], [1.964, 4.66, -6.24], [4.336, 6.197, -6.206], [1.65, 1.055, -6.184], [3.877, 4.344, -5.529], [2.441, 6.539, -5.496], [5.487, 1.821, -5.287], [2.831, 1.827, -4.766], [1.199, 4.334, -4.532], [5.116, 6.554, -4.52], [1.357, 2.582, -3.738], [4.298, 1.05, -3.738], [4.627, 4.682, -3.738], [1.687, 6.214, -3.738], [0.873, 0.713, -2.982], [4.781, 2.919, -2.982], [3.157, 5.448, -2.76], [5.819, 5.448, -2.225], [3.536, 0.713, -2.003], [2.119, 2.919, -2.003], [4.349, 6.214, -1.246], [1.965, 4.682, -1.246], [1.635, 1.05, -1.246], [4.019, 2.582, -1.246], [3.865, 4.345, -0.489], [2.449, 6.551, -0.489], [5.49, 1.816, -0.267], [2.827, 1.816, 0.267], [1.203, 4.345, 0.489], [5.111, 6.551, 0.489], [1.357, 2.582, 1.246], [4.298, 1.05, 1.246], [4.627, 4.682, 1.246], [1.687, 6.214, 1.246], [0.873, 0.713, 2.003], [4.781, 2.919, 2.003], [3.157, 5.448, 2.225], [0.494, 5.448, 2.76], [3.536, 0.713, 2.982], [2.119, 2.919, 2.982], [4.349, 6.214, 3.738], [1.965, 4.682, 3.738], [1.635, 1.05, 3.738], [4.019, 2.582, 3.738], [3.87, 4.338, 4.516], [2.461, 6.554, 4.535], [5.49, 1.819, 4.74], [2.826, 1.83, 5.3], [1.232, 4.344, 5.53], [5.12, 6.52, 5.515], [4.315, 1.037, 6.174], [4.644, 4.69, 6.216], [1.721, 6.167, 6.258], [1.378, 2.588, 6.27], [0.85, 0.703, 6.968], [4.833, 2.943, 6.989], [3.196, 5.411, 7.255], [0.542, 5.45, 7.876], [3.509, 0.791, 7.952], [2.091, 2.874, 8.212], [4.033, 2.578, 8.622], [4.33, 6.31, 8.668], [1.47, 0.975, 8.697], [2.019, 4.777, 8.938], [2.558, 6.609, 9.499], [3.883, 4.251, 9.539], [5.355, 1.701, 9.715], [5.119, 6.511, 10.416], [1.455, 4.099, 10.903], [4.931, 4.67, 11.236], [4.927, 0.906, 11.57], [3.957, 2.699, 11.814], [1.298, 1.568, 12.267], [2.225, 3.256, 12.681], [3.654, 6.031, 13.353], [0.915, 5.987, 13.457], [4.838, 4.189, 14.393], [1.737, 0.531, 14.469], [3.276, 2.492, 15.621], [2.223, 5.141, 15.647], [5.012, 7.106, 15.698], [0.666, 2.479, 15.732], [1.808, 0.703, 16.989], [4.8, 4.332, 16.931], [0.959, 6.144, 18.216], [3.623, 6.133, 18.215], [4.555, 1.622, 18.212], [2.032, 3.417, 18.251], [4.786, 4.308, 19.466], [1.802, 0.699, 19.494], [3.296, 2.512, 20.816], [0.63, 2.513, 20.776], [2.223, 5.214, 20.784], [5.029, 7.054, 20.762], [1.785, 0.677, 21.96], [4.815, 4.363, 21.946]]}, "structure_relaxed_in_r2scan": {"lattice_angstrom": [[5.325, 0.0, 0.0], [0.659, 7.264, 0.0], [1.67, -1.784, 37.994]], "species": ["Zn", "Hf", "Zn", "Hf", "Zn", "Zn", "O", "Zn", "Hf", "Hf", "Hf", "O", "O", "O", "O", "O", "O", "Ga", "Ga", "Ga", "Ga", "O", "O", "O", "O", "O", "O", "Ga", "Ga", "Ga", "Ga", "O", "O", "O", "O", "O", "O", "Ga", "Ga", "Ga", "Ga", "O", "O", "O", "O", "O", "O", "Ga", "Ga", "Ga", "Ga", "O", "O", "O", "O", "O", "O", "Ga", "Ga", "Ga", "Ga", "O", "O", "O", "O", "O", "O", "Ga", "Ga", "Ga", "Ga", "O", "O", "O", "O", "O", "O", "Ga", "Ga", "Ga", "Ga", "O", "O", "O", "O", "O", "O", "Ga", "Ga", "Ga", "Ga", "O", "O", "O", "O", "O", "Hf", "Hf", "O", "O", "Hf", "Zn", "Zn", "Zn", "Zn", "Zn", "Hf", "Hf", "Zn", "Zn", "Zn", "Zn", "Zn", "Hf", "Hf", "Zn", "Zn", "Zn", "Zn", "Hf", "Hf", "Zn", "Zn"], "cartesian_positions_angstrom": [[1.252, 0.673, -14.689], [2.857, 3.282, -14.296], [3.868, 0.668, -14.981], [0.523, 5.228, -14.554], [0.187, 2.676, -13.53], [3.284, 6.017, -13.554], [2.593, 2.853, -12.168], [5.278, 7.437, -12.695], [1.831, 0.855, -11.65], [1.949, 4.79, -11.463], [4.39, 2.729, -11.098], [3.586, 4.347, -10.319], [2.35, 6.502, -10.448], [0.404, 1.545, -10.202], [2.945, 1.697, -9.809], [0.838, 4.018, -9.927], [5.228, 6.481, -9.34], [4.599, 4.78, -8.777], [1.392, 2.479, -8.776], [4.287, 0.93, -8.697], [1.695, 6.336, -8.679], [4.78, 2.904, -8.047], [0.925, 0.748, -7.87], [3.101, 5.45, -7.757], [0.499, 5.369, -7.186], [2.157, 2.921, -7.053], [3.565, 0.693, -6.952], [4.071, 2.594, -6.296], [1.973, 4.657, -6.235], [4.366, 6.182, -6.221], [1.682, 1.059, -6.172], [3.868, 4.334, -5.484], [2.468, 6.542, -5.455], [5.5, 1.832, -5.249], [2.833, 1.831, -4.718], [1.208, 4.34, -4.49], [5.119, 6.547, -4.488], [1.357, 2.582, -3.738], [4.298, 1.05, -3.738], [4.627, 4.682, -3.738], [1.687, 6.214, -3.738], [0.873, 0.713, -2.982], [4.781, 2.919, -2.982], [3.157, 5.448, -2.76], [5.819, 5.448, -2.225], [3.536, 0.713, -2.003], [2.119, 2.919, -2.003], [4.349, 6.214, -1.246], [1.965, 4.682, -1.246], [1.635, 1.05, -1.246], [4.019, 2.582, -1.246], [3.865, 4.345, -0.489], [2.449, 6.551, -0.489], [5.49, 1.816, -0.267], [2.827, 1.816, 0.267], [1.203, 4.345, 0.489], [5.111, 6.551, 0.489], [1.357, 2.582, 1.246], [4.298, 1.05, 1.246], [4.627, 4.682, 1.246], [1.687, 6.214, 1.246], [0.873, 0.713, 2.003], [4.781, 2.919, 2.003], [3.157, 5.448, 2.225], [0.494, 5.448, 2.76], [3.536, 0.713, 2.982], [2.119, 2.919, 2.982], [4.349, 6.214, 3.738], [1.965, 4.682, 3.738], [1.635, 1.05, 3.738], [4.019, 2.582, 3.738], [3.88, 4.341, 4.485], [2.462, 6.545, 4.506], [5.487, 1.814, 4.704], [2.827, 1.827, 5.266], [1.24, 4.33, 5.503], [5.146, 6.52, 5.468], [4.319, 1.024, 6.174], [4.663, 4.694, 6.211], [1.742, 6.152, 6.279], [1.392, 2.585, 6.29], [0.856, 0.702, 6.932], [4.823, 2.935, 6.948], [3.232, 5.433, 7.19], [0.561, 5.435, 7.842], [3.521, 0.776, 7.908], [2.071, 2.85, 8.173], [4.01, 2.591, 8.598], [4.309, 6.293, 8.662], [1.416, 0.982, 8.693], [1.959, 4.764, 9.054], [2.531, 6.619, 9.441], [3.854, 4.282, 9.469], [5.303, 1.699, 9.672], [5.08, 6.51, 10.399], [1.392, 4.104, 10.813], [4.868, 4.669, 11.261], [4.857, 0.931, 11.563], [3.879, 2.719, 11.713], [1.258, 1.56, 12.179], [2.176, 3.242, 12.707], [3.608, 6.034, 13.3], [0.924, 5.968, 13.398], [4.84, 4.208, 14.347], [1.741, 0.573, 14.436], [3.27, 2.515, 15.564], [2.282, 5.217, 15.649], [5.003, 7.102, 15.661], [0.637, 2.486, 15.676], [1.812, 0.745, 16.966], [4.781, 4.33, 16.916], [0.936, 6.166, 18.172], [3.6, 6.143, 18.181], [4.533, 1.646, 18.185], [1.976, 3.442, 18.214], [4.77, 4.327, 19.467], [1.771, 0.703, 19.488], [3.294, 2.508, 20.8], [0.644, 2.533, 20.751], [2.232, 5.223, 20.729], [4.988, 7.081, 20.69], [1.763, 0.723, 22.026], [4.728, 4.298, 21.998]]}}], "notes_on_the_results": {"notes": ["in cell 1 one or more of the contact's atoms have at least four O neighbours, as in their oxide, which the mixed layer's thickness can miss; the barrier is that of this reacted interface", "in cell 1 the two interfaces together hold much more O than the semiconductor's formula gives, as the search could add and remove atoms; a real contact with less O to draw on could have another barrier", "at electron barriers under 0.27 eV the Fermi level is inside r²SCAN's own conduction band, whose electrons may hold the barrier up", "a negative interface energy may mean that the two crystals gain by reacting, or may come from where a free chemical potential was put in its range. The barrier is that of the arrangements found, and another search could give a different one", "the search could add or remove atoms at the chemical potentials given, as if from a reservoir, and the interface energy includes what that gained; had the two crystals been their only source, with pure elements left over, the same cells would give −0.77 J/m², or less if those elements reacted in turn"]}, "run_times": ["structure search with the learned potential PET-MAD (123 atoms): 770 s on 16 vCPUs (AMD EPYC).", "r²SCAN relaxation in our DFT code (123 atoms): 452 s on 16 vCPUs (Intel Xeon).", "r²SCAN single point in our DFT code (123 atoms): 659 s on 16 vCPUs (Intel Xeon)."]}